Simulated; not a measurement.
{"formula": "Ag3In8Ga", "space_group": "Pm-3m", "property": "relaxed structure and formation energy", "method": {"name": "r²SCAN", "program": "dft", "known_error": "On alloys and other crystals with few anions or none in our tests, it missed measured formation enthalpies by 0.05 eV per atom and volumes by 1.5% on average. Its competing phases and elements may have used any of our builds. Put on one zero, their energies agreed within 0.13 meV per atom in nine of ten, but about one magnetic run in fifty ended in another state."}, "notes": ["A learned potential took the relaxation's first steps, and DFT finished it. No distortion of lower symmetry was looked for, except any that an order of spins or orbitals brings, so the crystal may be unstable against one.", "The hull is built from a list of measured and predicted phases of these elements, in the same method. Most of those were relaxed by a learned potential and then loosely by DFT, which in a few left the potential's cell as it was.", "In our tests the cohesive energies of 22 transition metals missed by 0.4 eV per atom on average, and a compound carries its elements' errors in proportion.", "The states at the Fermi level are averaged over about 0.1 eV.", "The formation energy is relative to fcc Ag, tetragonal In and α-Ga.", "Our list of phases has no other structure of this formula, so none was compared."], "values": {"formation_energy_eV_per_atom": -0.05, "energy_above_hull_meV_per_atom": 3, "cohesive_energy_eV_per_atom": 2.6, "band_gap_eV": 0.0, "states_at_fermi_level_per_eV_per_atom": 0.32, "unenhanced_sommerfeld_coefficient_mJ_per_K2_per_mol_of_atoms": 0.77, "density_g_per_cm3": 7.47, "volume_Å3_per_atom": 24.3, "magnetic_order": "none", "dimensions_of_bonding": 3, "is_polar": false, "nearest_neighbours_Å": {"Ag–In": 2.87, "In–Ga": 2.89}, "neighbours": {"Ag": "8 In at 2.87 Å [cube]", "In": "3 Ag at 2.87 Å, 1 Ga at 2.89 Å and 6 In (3 at 3.30 and 3 at 3.33 Å)", "Ga": "8 In at 2.89 Å [cube]"}, "lowest_mixture_of_other_formulas": [{"formula": "AgIn2", "space_group": "Fm-3m", "share_of_atoms": 0.75, "formation_energy_eV_per_atom": -0.066, "structure_is_by_analogy": true}, {"formula": "In", "space_group": "Cmce", "share_of_atoms": 0.167, "formation_energy_eV_per_atom": -0.019, "lies_below_the_elements_reference": true, "structure_is_by_analogy": true}, {"formula": "Ga", "share_of_atoms": 0.083}], "energy_above_that_mixture_meV_per_atom": 3}, "structure": {"cell": {"a": 6.631}, "sites": [["Ag", "3c", 0, 0.5, 0.5], ["In", "8g", 0.2512, 0.2512, 0.2512], ["Ga", "1a", 0, 0, 0]], "relaxed_in": "r²SCAN", "before_relaxation": {"source": "a calculated one from the Alexandria database", "space_group": "Pm-3m", "cell": {"a": 6.733}, "sites": [["Ag", "3c", 0, 0.5, 0.5], ["In", "8g", 0.2506, 0.2506, 0.2506], ["Ga", "1a", 0, 0, 0]]}}, "notes_on_the_results": {"notes": ["The AgIn₂ in the mixture lies 19 meV per atom below a measured form, which is in space group I4/mcm (COD 1509415).", "The relaxed crystal is itself among the listed phases, one from Alexandria.", "No moments survive from a start with parallel spins."]}, "run_times": {"relaxation_and_ground_state": ["The learned potential PET-MAD, first guess at the structure, which DFT may not use (12 atoms): 12 s on 4 vCPUs (Intel Xeon).", "r²SCAN single point, 4 runs (12 atoms): from 7 s (108 k-points, light settings) to 14 s (500 k-points) on 4 vCPUs (AMD EPYC), summing to 41 s.", "r²SCAN relaxation (12 atoms, 128 k-points, 4 steps): 15 s on 4 vCPUs (AMD EPYC).", "r²SCAN single point with band energies (12 atoms, 256 k-points, bands at 48 k-points): 9 s on 16 vCPUs (AMD EPYC).", "Together these used 6.9 vCPU-minutes."]}}